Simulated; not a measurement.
{"formula": "TiTe2", "space_group": "P-3m1", "property": "relaxed structure and formation energy", "method": {"name": "r²SCAN+rVV10", "program": "dft", "known_error": "On layered crystals in our tests, it missed measured formation enthalpies by 0.08 eV per atom and volumes by 1.9% on average. Its competing phases and elements may have used any of our builds. Put on one zero, their energies agreed within 0.13 meV per atom in nine of ten, but about one magnetic run in fifty ended in another state."}, "notes": ["The values with spin–orbit coupling rest on a further run, with no atom moved. All the others leave it out.", "The hull is built from a list of measured and predicted phases of these elements, in the same method. Most of those were relaxed by a learned potential and then loosely by DFT, which in a few left the potential's cell as it was.", "In our tests the cohesive energies of 22 transition metals missed by 0.4 eV per atom on average, and a compound carries its elements' errors in proportion.", "The states at the Fermi level are averaged over about 0.1 eV.", "The formation energy is relative to ω-Ti (lower in r²SCAN+rVV10 than its usual form) and trigonal Te."], "structure": {"cell": {"a": 3.78, "c": 6.622}, "sites": [["Ti", "1a", 0, 0, 0], ["Te", "2d", "1/3", "2/3", 0.2565]], "relaxed_in": "r²SCAN+rVV10", "before_relaxation": {"source": "a guess, made by putting other elements into another crystal's structure, and relaxing or resizing it with learned potentials", "space_group": "P-3m1", "cell": {"a": 3.752, "c": 21.384}, "sites": [["Ti", "1a", 0, 0, 0], ["Ti", "2c", 0, 0, 0.327], ["Te", "2d", "1/3", "2/3", 0.0812], ["Te", "2d", "1/3", "2/3", 0.4085], ["Te", "2d", "1/3", "2/3", 0.7531]]}}, "values": {"formation_energy_eV_per_atom": -0.831, "energy_above_hull_meV_per_atom": 0, "cohesive_energy_eV_per_atom": 4.14, "band_gap_eV": 0.0, "states_at_fermi_level_per_eV_per_atom": 0.42, "unenhanced_sommerfeld_coefficient_mJ_per_K2_per_mol_of_atoms": 0.98, "density_g_per_cm3": 6.14, "volume_Å3_per_atom": 27.32, "magnetic_order": "none", "formation_energy_with_spin_orbit_eV_per_atom": -0.828, "band_gap_with_spin_orbit_eV": 0.0, "states_at_fermi_level_with_spin_orbit_per_eV_per_atom": 0.44, "dimensions_of_bonding": 2, "is_polar": false, "nearest_neighbours_Å": {"Ti–Te": 2.77}, "neighbours": {"Ti": "6 Te at 2.77 Å [TiTe₆ octahedron, angles 86 to 94°]", "Te": "3 Ti at 2.77 Å"}, "shortest_distances_of_other_pairs_Å": {"Ti–Ti": 3.78}, "lowest_mixture_of_other_formulas": [{"formula": "Ti13Te24", "space_group": "P-1", "share_of_atoms": 0.902, "formation_energy_eV_per_atom": -0.838, "structure_is_by_analogy": true}, {"formula": "TiTe5", "space_group": "Cmcm", "share_of_atoms": 0.098, "formation_energy_eV_per_atom": -0.41, "structure_is_by_analogy": true}], "energy_above_that_mixture_meV_per_atom": -35}, "measured": ["Measured at an unlisted temperature: a = 3.777 Å and c = 6.498 Å (Arnaud and Chevreton, Journal of Solid State Chemistry, 1981; COD 1008063). The relaxed volume is 2.1% larger. In the measured cell, the relaxed fractional coordinates put every atom within 0.05 Å of its measured place.", "The measured bulk modulus is 28.6 GPa, by x-ray diffraction under pressure, on a polycrystal (Rajaji et al., arXiv:1709.00815, 2017).", "The measured slope of the bulk modulus with pressure is 7.19, by x-ray diffraction under pressure, on a polycrystal (Rajaji et al., arXiv:1709.00815, 2017).", "The measured binding energy of the core level of its Ti atoms is 454.9 eV, for the 2p3/2 line, counted from the Fermi level, at room temperature, by x-ray photoemission, on a cleaved single crystal (Shkvarin et al., arXiv:1106.1737, 2011).", "Measured: band gap 0 eV (metallic, no gap).", "Measured: cohesive energy 3.84 eV per atom (heats of formation).", "Measured: density 6.24 g/cm³.", "Measured: density 6.34 g/cm³ (hexagonal).", "Measured: formation enthalpy -0.736 eV/atom.", "Measured: formation enthalpy -50.9 kcal/mol.", "Measured: formation enthalpy -50.9 kcal/mol, or -0.736 eV/atom.", "Measured: volume 26.76 Å³/atom (diffraction)."], "notes_on_the_results": {"notes": ["DFT reaches this structure both by itself and after a learned potential has taken the relaxation's first steps. No distortion of lower symmetry was looked for, except any that an order of spins or orbitals brings, so the crystal may be unstable against one.", "The crystal's relaxation began in space group P-3m1 with 9 atoms in the primitive cell, and ended within 0.03 Å of a smaller cell in that group.", "Through its 6 Te, Ti shares edges with 6 Ti.", "The strongest bonds, judged by their lengths, form layers, and the shortest contact between those is Te–Te at 3.89 Å.", "Only estimates put some other structures of this formula higher, so one may still be lower. They rest on stored DFT results in the DFT code's r²SCAN, shifted by a fit to the scale of the DFT code's r²SCAN+rVV10. Only the shift depends on structures that a learned potential relaxed. The nearest are in space groups C2/m and R-3m, and are estimated to lie about 40 and 45 meV per atom higher.", "The relaxed crystal is itself among the listed phases, one from the Materials Project, and the Materials Project or the COD lists a sample in its space group.", "No lower state came from starting with parallel spins. The first, coarse run had moments, which died in the relaxation."]}, "run_times": {"relaxation_and_ground_state": ["The learned potential PET-MAD, first guess at the structure, which DFT may not use (9 atoms): 13 s on 4 vCPUs (Intel Xeon).", "r²SCAN+rVV10 single point, 11 runs: from 5 s (3 atoms, 450 k-points, light settings) to 18 s (9 atoms, 36 k-points, spin-polarised) on 4 vCPUs (AMD EPYC), summing to 1.9 min.", "r²SCAN+rVV10 single point, 3 runs (18 atoms, spin-polarised, light settings): from 8 s (81 k-points) to 14 s (100 k-points) on 16 vCPUs (AMD EPYC), summing to 35 s.", "r²SCAN+rVV10 relaxation, 8 runs: from 6 s (9 atoms, 98 k-points, 5 steps) to 13 s (3 atoms, 3,000 k-points, 6 steps) on 16 vCPUs (AMD EPYC), summing to 74 s.", "r²SCAN+rVV10 single point with band energies (3 atoms, 648 k-points, bands at 320 k-points): 9 s on 4 vCPUs (AMD EPYC).", "r²SCAN+rVV10 single point with density of states (3 atoms, 2,025 k-points): 16 s on 4 vCPUs (AMD EPYC).", "r²SCAN+rVV10+SOC single point with density of states (3 atoms, 2,025 k-points): 19 s on 16 vCPUs (AMD EPYC).", "Together these used 44 vCPU-minutes."]}}